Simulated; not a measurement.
{"formula": "C12H11NO2S2", "space_group": "P-1", "property": "relaxed structure and formation energy", "method": {"name": "r²SCAN+rVV10", "program": "dft", "known_error": "On molecular and organic crystals with hydrogen in our tests, none with a Hubbard U, it put 14 formation energies 0.1 eV per atom below their measured enthalpies, and made volumes 5% too small, on average. Its competing phases and elements may have used any of our builds. Put on one zero, their energies agreed within 0.13 meV per atom in nine of ten, but about one magnetic run in fifty ended in another state."}, "notes": ["A learned potential took the relaxation's first steps, and DFT finished it. No distortion of lower symmetry was looked for, except any that an order of spins or orbitals brings, so the crystal may be unstable against one.", "The hull is built from a list of measured and predicted phases of these elements, in the same method. Most of those were relaxed by a learned potential and then loosely by DFT, which in a few left the potential's cell as it was.", "The formation energy leaves out zero-point energy, which matters with so much hydrogen.", "The cohesive energy is relative to free atoms, and not to free molecules.", "An organic compound can lie far above the hull and still keep, since its bonds change only over high barriers.", "The groups are judged by their atoms' distances, and leave out bonds to metals.", "A label such as C1 counts that element's sites, in the structure's order.", "The formation energy is relative to graphite, H₂ molecules, O₂ molecules, N₂ molecules and orthorhombic S₈.", "Our list of phases has no other structure of this formula, so none was compared.", "In a crystal of molecules, the gap in r²SCAN+rVV10 was typically 35 to 45% narrower than by G₀W₀ in our tests."], "structure": {"cell": {"a": 6.504, "b": 7.577, "c": 11.847, "alpha": 87.83, "beta": 91.27, "gamma": 71.13}, "sites": [["C", "2i", 0.0191, 0.4458, 0.3192], ["C", "2i", 0.1928, 0.4545, 0.257], ["C", "2i", 0.2074, 0.6372, 0.2529], ["C", "2i", 0.2125, 0.9489, 0.9132], ["C", "2i", 0.2995, 0.6653, 0.5776], ["C", "2i", 0.2995, 0.2114, 0.9118], ["C", "2i", 0.3033, 0.3907, 0.9213], ["C", "2i", 0.3794, 0.8286, 0.5491], ["C", "2i", 0.3774, 0.6918, 0.1961], ["C", "2i", 0.3855, 0.8747, 0.205], ["C", "2i", 0.4513, 0.083, 0.8493], ["C", "2i", 0.4676, 0.437, 0.8657], ["H", "2i", 0.0818, 0.9454, 0.8547], ["H", "2i", 0.1852, 0.4917, 0.9695], ["H", "2i", 0.2417, 0.8449, 0.9831], ["H", "2i", 0.2619, 0.9332, 0.4935], ["H", "2i", 0.2624, 0.6036, 0.501], ["H", "2i", 0.269, 0.9742, 0.2546], ["H", "2i", 0.3026, 0.3353, 0.218], ["H", "2i", 0.4078, 0.8946, 0.6257], ["H", "2i", 0.4175, 0.5575, 0.6312], ["H", "2i", 0.4745, 0.5769, 0.8718], ["H", "2i", 0.5326, 0.7793, 0.506], ["O", "2i", 0.1593, 0.1316, 0.9578], ["O", "2i", 0.4089, 0.9179, 0.8523], ["N", "2i", 0.0543, 0.764, 0.3072], ["S", "2i", 0.0517, 0.7522, 0.6548], ["S", "2i", 0.1098, 0.3356, 0.6342]], "relaxed_in": "r²SCAN+rVV10", "before_relaxation": {"source": "a measured one from the Crystallography Open Database", "space_group": "P-1", "cell": {"a": 6.654, "b": 7.712, "c": 12.148, "alpha": 87.2, "beta": 88.29, "gamma": 71.09}, "sites": [["C", "2i", 0.0248, 0.4396, 0.3167], ["C", "2i", 0.1972, 0.4484, 0.2553], ["C", "2i", 0.2137, 0.6267, 0.2521], ["C", "2i", 0.214, 0.9609, 0.9111], ["C", "2i", 0.2904, 0.6721, 0.5788], ["C", "2i", 0.296, 0.2189, 0.9106], ["C", "2i", 0.2975, 0.394, 0.9211], ["C", "2i", 0.3679, 0.8315, 0.549], ["C", "2i", 0.3833, 0.6823, 0.1951], ["C", "2i", 0.3895, 0.8617, 0.2045], ["C", "2i", 0.4496, 0.0948, 0.8488], ["C", "2i", 0.4613, 0.4417, 0.8663], ["H", "2i", 0.1046, 0.9543, 0.8621], ["H", "2i", 0.1946, 0.4777, 0.9626], ["H", "2i", 0.2301, 0.8679, 0.9699], ["H", "2i", 0.2635, 0.9214, 0.5051], ["H", "2i", 0.2657, 0.6174, 0.5124], ["H", "2i", 0.2876, 0.9471, 0.2456], ["H", "2i", 0.2916, 0.3495, 0.22], ["H", "2i", 0.3908, 0.8855, 0.6151], ["H", "2i", 0.3963, 0.5794, 0.6219], ["H", "2i", 0.4661, 0.5602, 0.8713], ["H", "2i", 0.4989, 0.7893, 0.5078], ["O", "2i", 0.1563, 0.1378, 0.9557], ["O", "2i", 0.4105, 0.9305, 0.8518], ["N", "2i", 0.0623, 0.75, 0.3067], ["S", "2i", 0.0474, 0.7548, 0.6575], ["S", "2i", 0.1031, 0.3478, 0.6358]]}}, "values": {"formation_energy_eV_per_atom": -0.103, "energy_above_hull_meV_per_atom": 239, "cohesive_energy_eV_per_atom": 4.92, "band_gap_eV": 2.79, "gap_is_direct": false, "least_direct_gap_eV": 2.85, "density_g_per_cm3": 1.6, "volume_Å3_per_atom": 9.85, "magnetic_order": "none", "covalent_groups_of_non_metals_per_formula_unit": {"C12H11NO2S2": 1}, "dimensions_of_bonding": 0, "is_polar": false, "nearest_neighbours_Å": {"C–H": 1.08, "C–N": 1.34, "C–O": 1.36, "C–C": 1.37, "N–S": 1.65, "C–S": 1.72}, "neighbours": {"C1": "1 C at 1.38 Å and 2 S at 1.72 Å", "C2, C7, C10 and C12": "1 H at 1.08 Å and 2 C at 1.37 to 1.42 Å (C–C–C 111 to 122°)", "C3": "1 N at 1.34 Å and 2 C at 1.42 and 1.47 Å", "C4": "2 H at 1.09 Å (113° apart) and 2 O at 1.44 Å (O–C–O 107°)", "C5": "2 H at 1.09 Å (109° apart), 1 C at 1.52 Å and 1 S at 1.81 Å (C–C–S 108°)", "C6 and C11": "1 O at 1.36 to 1.37 Å and 2 C at 1.37 to 1.39 Å", "C8": "3 H at 1.09 Å and 1 C at 1.52 Å", "C9": "3 C (1 at 1.40, 1 at 1.41 and 1 at 1.47 Å)", "H1, H2, H3, H4, H5, H6, H7, H8, H9, H10 and H11": "1 C at 1.08 to 1.09 Å", "O1 and O2": "2 C at 1.36 to 1.44 Å (106° apart)", "N": "1 C at 1.34 Å and 1 S at 1.65 Å (C–N–S 110°)", "S1": "2 C at 1.72 and 1.81 Å (103° apart)", "S2": "1 N at 1.65 Å and 1 C at 1.72 Å (N–S–C 96°)"}, "lowest_mixture_of_other_formulas": [{"formula": "C", "share_of_atoms": 0.402}, {"formula": "H2O", "space_group": "R-3", "share_of_atoms": 0.214, "formation_energy_eV_per_atom": -1.067, "structure_is_from": "the Materials Project"}, {"formula": "(NH4)2S5", "space_group": "P2_1/c", "share_of_atoms": 0.201, "formation_energy_eV_per_atom": -0.3, "structure_is_from": "the Materials Project"}, {"formula": "CH4", "space_group": "I-43m", "share_of_atoms": 0.134, "formation_energy_eV_per_atom": -0.258, "structure_is_from": "the Materials Project"}, {"formula": "(NH4)2S", "space_group": "Fm-3m", "share_of_atoms": 0.049, "formation_energy_eV_per_atom": -0.377, "structure_is_from": "OQMD"}], "energy_above_that_mixture_meV_per_atom": 239}, "measured": ["Measured at 291 K: a = 6.654 Å, b = 7.712 Å, c = 12.148 Å, α = 87.20°, β = 88.29° and γ = 71.09° (Shukla et al., Organic letters, 2016; COD 1543260). The relaxed volume is 6.3% smaller. In the measured cell, the relaxed fractional coordinates put every atom but H within 0.11 Å of its measured place, and every H within 0.24 Å. A measured place of H is often rough, above all where it was found with X-rays, which hardly see H and put it too near the atom that it is bonded to."], "notes_on_the_results": {"notes": ["Its volume ends 6% smaller than in the measured structure from which it began. The calculation leaves out thermal and zero-point expansion.", "The strongest bonds, judged by their lengths, form separate C₁₂H₁₁O₂NS₂ groups, and the shortest contact between those is H–O at 2.40 Å. Between atoms other than H it is C–O at 3.10 Å.", "No moments survive from a start with parallel spins.", "The band gap is indirect, from a point near k = (0.38, 0.38, 0.17) to a point near k = (0, 0.25, 0). The least direct gap lies at a point near k = (0.06, −0.37, 0.11). Here k is in the reciprocal axes of the conventional cell."]}, "run_times": {"relaxation_and_ground_state": ["The learned potential PET-MAD, first guess at the structure, which DFT may not use (56 atoms): 39 s on 4 vCPUs (AMD EPYC).", "r²SCAN+rVV10 single point (56 atoms, 18 k-points, spin-polarised): 14 s on 16 vCPUs (AMD EPYC).", "r²SCAN+rVV10 relaxation, 3 runs (56 atoms): from 9 s (18 k-points, 2 steps) to 46 s (18 k-points, 15 steps) on 16 vCPUs (AMD EPYC), summing to 80 s.", "r²SCAN+rVV10 single point with band energies, 3 runs (56 atoms, 18 k-points): from 6 s (bands at 15 k-points) to 23 s (bands at 111 k-points) on 16 vCPUs (AMD EPYC), summing to 42 s.", "Together these used 39 vCPU-minutes."]}}